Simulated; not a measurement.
{"formula": "ZrNiAl", "space_group": "P-62m", "property": "Raman spectrum", "method": {"name": "harmonic modes at Γ, from force constants by perturbation theory in r²SCAN", "program": "The DFT code, with our own scripts for the modes and their symmetries", "known_error": "In our tests on 8 metals, half of 23 measured Raman lines were met within 2.1%, but three were 13 to 15% off."}, "notes": ["The lines' areas aren't calculated.", "The k-points can move a metal's low modes far: in our tests a denser mesh raised one by half in one metal, and made a large imaginary one real in another."], "caution": "Some of these results are doubtful; see the notes after them.", "values": {"lines_allowed_by_symmetry": 10, "strongest_line_cm-1": null, "strongest_line_percent_of_area": null, "strongest_line_efficiency_1e-9_per_cm_per_sr": null, "total_efficiency_1e-9_per_cm_per_sr": null, "lines": [{"frequency_cm-1": 145, "symmetry": "E″", "kinetic_energy_and_motion": "Zr 100%"}, {"frequency_cm-1": 146, "symmetry": "A1′", "kinetic_energy_and_motion": "Zr 92%"}, {"frequency_cm-1": 148, "symmetry": "E′", "kinetic_energy_and_motion": "Zr 76%, Ni 19%"}, {"frequency_cm-1": 164, "symmetry": "E′", "kinetic_energy_and_motion": "Ni 89%"}, {"frequency_cm-1": 178, "symmetry": "E′", "kinetic_energy_and_motion": "Ni 52%, Zr 44%"}, {"frequency_cm-1": 198, "symmetry": "E′", "kinetic_energy_and_motion": "Ni 90%"}, {"frequency_cm-1": 291, "symmetry": "E′", "kinetic_energy_and_motion": "Al 86%"}, {"frequency_cm-1": 293, "symmetry": "E″", "kinetic_energy_and_motion": "Al 100%"}, {"frequency_cm-1": 320, "symmetry": "E′", "kinetic_energy_and_motion": "Al 82%"}, {"frequency_cm-1": 334, "symmetry": "A1′", "kinetic_energy_and_motion": "Al 92%"}], "optical_modes_by_where_symmetry_allows_them": {"Raman": "2A1′ + 2E″", "infrared": "3A2″", "Raman and infrared": "6E′", "neither Raman nor infrared": "A1″ + 2A2′"}}, "structure": {"cell": {"a": 6.882, "c": 3.475}, "sites": [["Zr", "3f", 0.4093, 0, 0], ["Ni", "1a", 0, 0, 0], ["Ni", "2d", "1/3", "2/3", 0.5], ["Al", "3g", 0.7521, 0, 0.5]], "relaxed_in": "r²SCAN", "starting_structure": "a calculated one from the Materials Project"}, "ground_state": {"method": "r²SCAN", "program": "dft", "energy_above_hull_meV_per_atom": 0, "magnetic_order": "none"}, "notes_on_the_results": {"notes": ["In r²SCAN the crystal has no gap, so any laser would be in resonance.", "Its harmonic spectrum, by frozen waves, has a mode of 34i cm⁻¹ at L, so the crystal may distort at 0 K, and all of this is for the undistorted structure."]}, "run_times": {"this_property": ["r²SCAN DFPT Γ-point phonons with their ground state (9 atoms, 686 k-points): 11 min on 16 vCPUs (AMD EPYC)."]}}